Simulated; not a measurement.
{"formula": "K2Sr2TeO6", "space_group": "C2/m", "property": "relaxed structure and formation energy", "method": {"name": "r²SCAN", "program": "dft", "known_error": "On oxides and halides in our tests, it missed measured formation enthalpies by 0.07 eV per atom and volumes by 1% on average. Its competing phases and elements may have used any of our builds. Put on one zero, their energies agreed within 0.13 meV per atom in nine of ten, but about one magnetic run in fifty ended in another state."}, "notes": ["A learned potential took the relaxation's first steps, and DFT finished it. No distortion of lower symmetry was looked for, except any that an order of spins or orbitals brings, so the crystal may be unstable against one.", "The values with spin–orbit coupling rest on a further run, with no atom moved. All the others leave it out.", "The hull is built from a list of measured and predicted phases of these elements, in the same method. Most of those were relaxed by a learned potential and then loosely by DFT, which in a few left the potential's cell as it was.", "A label such as O1 counts that element's sites, in the structure's order.", "The formation energy is relative to bcc K, fcc Sr (ferromagnetic in r²SCAN, unlike the real metal; the moments lower that metal by about 8 meV per Sr atom), trigonal Te and O₂ molecules.", "Our list of phases has no other structure of this formula, so none was compared.", "The gap in r²SCAN is typically 20 to 30% too narrow, by our tests."], "values": {"formation_energy_eV_per_atom": -2.117, "energy_above_hull_meV_per_atom": 43, "cohesive_energy_eV_per_atom": 4.35, "band_gap_eV": 2.95, "gap_is_direct": false, "least_direct_gap_eV": 3.01, "density_g_per_cm3": 3.95, "volume_Å3_per_atom": 18.22, "magnetic_order": "none", "formation_energy_with_spin_orbit_eV_per_atom": -2.111, "band_gap_with_spin_orbit_eV": 2.95, "least_direct_gap_with_spin_orbit_eV": 3.01, "dimensions_of_bonding": 3, "is_polar": false, "nearest_neighbours_Å": {"Te–O": 1.95, "Sr–O": 2.48, "K–O": 2.7}, "neighbours": {"K": "6 O (4 at 2.70 and 2 at 3.21 Å)", "Sr": "6 O (2 at 2.48, 2 at 2.52 and 2 at 2.53 Å)", "Te": "6 O (2 at 1.95 and 4 at 1.96 Å) [TeO₆ octahedron]", "O1": "1 Te at 1.95 Å, 2 Sr at 2.52 Å and 2 K at 2.70 Å", "O2": "1 Te at 1.96 Å, 2 Sr at 2.48 and 2.53 Å and 2 K at 2.70 and 3.21 Å"}, "shortest_distances_of_other_pairs_Å": {"Sr–Sr": 3.35, "K–K": 3.36, "K–Sr": 3.73}, "lowest_mixture_of_other_formulas": [{"formula": "K4TeO5", "space_group": "I4", "share_of_atoms": 0.455, "formation_energy_eV_per_atom": -1.6, "structure_is_from": "OQMD"}, {"formula": "Sr3TeO6", "space_group": "P-1", "share_of_atoms": 0.455, "formation_energy_eV_per_atom": -2.558, "structure_is_from": "the Materials Project"}, {"formula": "SrO", "space_group": "Fm-3m", "share_of_atoms": 0.091, "formation_energy_eV_per_atom": -2.976, "structure_is_from": "the Materials Project"}], "energy_above_that_mixture_meV_per_atom": 43}, "structure": {"cell": {"a": 6.191, "b": 10.332, "c": 6.528, "beta": 106.25}, "sites": [["K", "4g", 0, 0.1625, 0], ["Sr", "4h", 0, 0.3378, 0.5], ["Te", "2c", 0, 0, 0.5], ["O", "4i", 0.2038, 0, 0.3191], ["O", "8j", 0.1842, 0.1369, 0.6732]], "relaxed_in": "r²SCAN", "before_relaxation": {"source": "a calculated one from the Alexandria database", "space_group": "C2/m", "cell": {"a": 6.244, "b": 10.472, "c": 6.621, "beta": 105.51}, "sites": [["K", "4g", 0, 0.159, 0], ["Sr", "4h", 0, 0.3373, 0.5], ["Te", "2c", 0, 0, 0.5], ["O", "4i", 0.208, 0, 0.3197], ["O", "8j", 0.1827, 0.1372, 0.6723]]}}, "notes_on_the_results": {"notes": ["Through its 6 O, Sr shares edges with 3 Sr and 3 Te. Through its 6 O, Te shares edges with 6 Sr. That count leaves out K.", "No moments survive from a start with parallel spins.", "The band gap is indirect, from the zone-boundary point k = (0, 1, 0) to Γ. The least direct gap lies at Γ. Here k is in the reciprocal axes of the conventional cell."]}, "run_times": {"relaxation_and_ground_state": ["The learned potential PET-MAD, first guess at the structure, which DFT may not use (11 atoms): 14 s on 4 vCPUs (AMD EPYC).", "r²SCAN single point, 3 runs (11 atoms): from 10 s (30 k-points) to 24 s (192 k-points) on 4 vCPUs (Intel Xeon), summing to 50 s.", "r²SCAN relaxation (11 atoms, 48 k-points, 4 steps): 20 s on 4 vCPUs (Intel Xeon).", "r²SCAN single point with band energies, 2 runs (11 atoms, 48 k-points): 10 s (bands at 10 k-points) and 22 s (bands at 84 k-points) on 4 vCPUs (Intel Xeon).", "r²SCAN+SOC single point with band energies (11 atoms, 30 k-points, bands at 11 k-points): 4 s on 16 vCPUs (AMD EPYC).", "Together these used 8.8 vCPU-minutes."]}}